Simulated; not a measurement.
{"series": "Selective deposition: CoCp(CO)₂ [dicarbonyl(cyclopentadienyl)cobalt], after each inhibitor, on two surfaces. The first is bare Ru(0001), and the second is methylated amorphous SiO₂ (a model of SiOCH), with 2.8 Si–CH₃ and 1.4 OH per nm²", "what_changes": "the inhibitor", "about": "These values are gathered from the members' own records, and the series may have further members that aren't given here. A pair of members is compared in the methods that have both. The methods disagree on it if two put it in opposite orders, each by more than any stated margin, and it's otherwise too close to tell if one is within that margin. Signs are counted likewise. A percentage is null where the mean size is within the margin. Agreement between methods doesn't show that they're right.", "quantities": [{"quantity": "the inhibitor's binding energy on the first clean surface less that on the second, in eV, which is negative where the first binds it more strongly", "methods_and_checks": ["Plane-wave PAW DFT, on periodic slabs. Learned potentials quenched any glass and proposed the poses and paths, and r²SCAN+rVV10 refined the lowest, so it gives the structures, bond lengths and charges. The other functionals' energies are single points on those structures, with hybrids only where the slab has a gap. A lower pose or path may exist, and only a few sorts of first reaction were searched. This method's transition states missed our check against measurements: r²SCAN+rVV10 put 18 of 19, mostly of small molecules on silicon and metals, lower against the gas than experiments do, and was off by 0.38 eV on average (76% of their mean size, or 3.7 decades in a rate at 250 °C), and rev-vdW-DF2 by 0.30 eV (59%). A second check judged r²SCAN+rVV10's mean errors by pass marks that we fixed beforehand. Its measurements are mostly of small molecules, and its desorptions mostly of weakly bound ones, near 200 K. The 55 free-energy barriers to desorption from metals were 22% off, mostly too high, which passes, but is no better than guessing one value for all (rev-vdW-DF2 was 30% off, mostly too low, and misses). Without Au and Ag r²SCAN+rVV10's error is 32%, which would miss. The 31 on bare oxides and graphite were 18% off, which passes (rev-vdW-DF2 was 29% off, and misses). The 20 prefactors of desorption were 1.5 decades off, mostly too high, which only just passes, but is no better than guessing one value for all. The 16 free-energy barriers to a first reaction on metals were 26% off, mostly too low, which misses (rev-vdW-DF2 was 26% off, mostly too low, and misses). The 14 free-energy barriers to a layer's decomposition on metals were 51% off, mostly too high, which misses, and is no better than guessing one value for all (rev-vdW-DF2 was 50% off, and misses). The worst was four times too high, in a perfect layer that left its fragments no free site, and 3 more layers gave no value. The 10 chances that a precursor reacts at a collision were 4.2 decades off, too high in 8, which misses, and is no better than guessing one value for all (rev-vdW-DF2 was 4.0 decades off, too high in 8, and misses). About half of those references are our estimates from the dose that saturates a face, whereas the calculation is for its best site. The 12 chances that H₂ or CH₄ reacts at a collision with a metal were 1.6 decades off, too high in 12, which passes (rev-vdW-DF2 was 1.0 decades off, too high in 10, and passes). The 43 full layers' densities were 27% off, which misses. On metals the outcome was right for 42 of 43 molecules that react on heating, and 18 of 27 that leave whole, which misses. Another 5 of its slowest cases hadn't ended. No rate was checked for a precursor of Mo, Ru or Hf, on a native oxide, or for any precursor on a layer. These are calculated steps on ideal slabs, and no forecast of whether or where a film grows, even where the methods agree. A rule that we built on such steps called 22 of 50 published cases of selective deposition rightly (44%), where always saying “no selectivity” gets 25."], "members": [{"member": "AcOH [acetic acid]", "note": "Its binding on SiOCH has these doubts. The search for poses also met a reacted state (AcOH → C₂H₄O₂(CH₃)*, with what it took from the face in brackets) at about -1.0 eV in r²SCAN+rVV10, below the bound molecule and every product on the surface that is given. No path to it is given, so the molecule may be held more firmly than these values and rates suggest.", "r²SCAN+rVV10": -0.26, "rev-vdW-DF2": -0.13, "optB88-vdW": 0.0}, {"member": "BuSH [butanethiol]", "r²SCAN+rVV10": -1.33, "rev-vdW-DF2": -1.02, "optB88-vdW": -0.75}, {"member": "Hacac [acetylacetone (enol)]", "r²SCAN+rVV10": -1.32, "rev-vdW-DF2": -0.88, "optB88-vdW": -0.51}, {"member": "SiMe₂(NMe₂)₂ [bis(dimethylamino)dimethylsilane]", "r²SCAN+rVV10": -1.16, "rev-vdW-DF2": -0.76, "optB88-vdW": -0.56}, {"member": "SiMe₃(NMe₂) [(dimethylamino)trimethylsilane]", "r²SCAN+rVV10": -0.61, "rev-vdW-DF2": -0.31, "optB88-vdW": -0.17}, {"member": "aniline", "r²SCAN+rVV10": -2.55, "rev-vdW-DF2": -2.12, "optB88-vdW": -1.62}], "agreement": {"margin": 0.05, "all methods": {"on_each_member's_sign": {"agree": 5, "disagree": 0, "too_close_to_tell": 1}, "on_each_pair's_order": {"agree": 13, "disagree": 0, "too_close_to_tell": 2}}, "rev-vdW-DF2 against r²SCAN+rVV10": {"on_each_member's_sign": {"agree": 6, "disagree": 0}, "on_each_pair's_order": {"agree": 14, "disagree": 0, "too_close_to_tell": 1}, "mean_difference": 0.335, "mean_absolute_difference_as_percent_of_the_mean_size": 27.8, "mean_absolute_difference_in_changes_between_members_as_percent_of_their_mean_size": 14.7}, "optB88-vdW against r²SCAN+rVV10": {"on_each_member's_sign": {"agree": 5, "disagree": 0, "too_close_to_tell": 1}, "on_each_pair's_order": {"agree": 13, "disagree": 0, "too_close_to_tell": 2}, "mean_difference": 0.603, "mean_absolute_difference_as_percent_of_the_mean_size": 50.1, "mean_absolute_difference_in_changes_between_members_as_percent_of_their_mean_size": 32.5}}}]}